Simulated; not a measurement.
{"formula": "BaW2TeO9", "space_group": "P2_1", "property": "Seebeck coefficient against doping and temperature", "of": {"carriers": "holes"}, "method": {"name": "Boltzmann equation at a constant relaxation time, on HSE06's bands with spin–orbit coupling, as our own script fitted them to its levels and r²SCAN's", "program": "The DFT code and BoltzTraP2 26.3.1", "known_error": "In our only tests with gaps over 1 eV in r²SCAN, on three oxides and TiCoSb, whose gaps reach 2.2 eV, it fell short of all 14 measured coefficients, typically by a third."}, "notes": ["BoltzTraP2 interpolated the bands from 203 k-points that symmetry leaves distinct, and misses further points near the edges by about 2 meV.", "Each mass is that of one parabolic band with as many holes and the same conductivity or Seebeck coefficient.", "The values without an axis are for grains of all orientations side by side. In so low a symmetry the axes are the conductivity's principal ones, which are found anew at each doping and temperature.", "While one sign of carrier conducts, the coefficient depends on how the relaxation time changes with energy, and not on its length. The second set of values has scattering in proportion to the density of states, which in doped crystals missed measurements by more, nearly always falling short, and sometimes had the wrong sign.", "Doping only moves the Fermi level in the static crystal's bands, which is crude at 10²¹ per cm³. Phonon drag and polarons are left out, and whether the crystal can be so doped or so heated isn't calculated.", "The remaining notes are on the crystal's structure and ground state.", "A real form can lie above another if it is made at high pressure or temperature. DFT can also misrank two forms, as r²SCAN puts rutile above anatase, and hcp Co above bcc.", "In a wide-gap oxide of Ti, V, Nb, Ta, Mo or W, the gap in r²SCAN is typically 0 to 15% below the measured edge of absorption, by our tests."], "caution": "Some of these results are doubtful; see the notes after them.", "values": {"net_doping_per_cm3": [1e+18, 1e+19, 1e+20, 1e+21], "seebeck_coefficient_microvolt_per_K": {"300 K": [698, 499, 303, 115], "600 K": [758, 560, 362, 164], "900 K": [789, 591, 392, 193]}, "seebeck_coefficient_with_scattering_by_density_of_states_microvolt_per_K": {"300 K": [643, 445, 253, 91], "600 K": [733, 534, 337, 148], "900 K": [776, 578, 380, 185]}, "seebeck_coefficient_by_axis_microvolt_per_K": {"best conducting": {"300 K": [707, 508, 312, 122], "600 K": [762, 564, 365, 166], "900 K": [788, 589, 391, 190]}, "second": {"300 K": [707, 509, 312, 125], "600 K": [766, 568, 369, 171], "900 K": [796, 597, 399, 200]}, "third": {"300 K": [647, 449, 249, 40], "600 K": [709, 511, 312, 119], "900 K": [764, 566, 368, 179]}}, "conductivity_over_relaxation_time_1e18_per_ohm_m_s": {"300 K": [0.0052, 0.052, 0.51, 4.2], "600 K": [0.0036, 0.036, 0.36, 3.2], "900 K": [0.0028, 0.028, 0.28, 2.5]}, "conductivity_over_relaxation_time_by_axis_1e18_per_ohm_m_s": {"best conducting": {"300 K": [0.0074, 0.074, 0.73, 6.4], "600 K": [0.0054, 0.054, 0.54, 4.8], "900 K": [0.0042, 0.042, 0.42, 3.8]}, "second": {"300 K": [0.0059, 0.059, 0.58, 5.1], "600 K": [0.0044, 0.044, 0.43, 3.9], "900 K": [0.0035, 0.035, 0.35, 3.2]}, "third": {"300 K": [0.0024, 0.024, 0.22, 1.2], "600 K": [0.0011, 0.011, 0.1, 0.73], "900 K": [0.00069, 0.0069, 0.068, 0.56]}}, "fermi_level_below_the_valence_band_top_eV": {"300 K": [-0.15, -0.09, -0.03, 0.05], "600 K": [-0.36, -0.24, -0.12, 0.02], "900 K": [-0.58, -0.4, -0.22, -0.03]}, "conductivity_mass_in_electron_masses": {"300 K": [5.4, 5.4, 5.5, 6.7], "600 K": [7.7, 7.8, 7.9, 8.9], "900 K": [10, 10, 10, 11]}, "seebeck_mass_in_electron_masses": {"300 K": [4.9, 4.9, 4.8, 4.3], "600 K": [3.9, 3.9, 3.9, 3.5], "900 K": [3.3, 3.3, 3.3, 3.0]}, "highest_power_factor_over_relaxation_time_1e10_W_per_m_K2_s": {"300 K": 6.7, "600 K": 8.8, "900 K": 9.4}, "doping_at_that_power_factor_per_cm3": {"300 K": 4e+20, "600 K": 7e+20, "900 K": 1e+21}, "seebeck_coefficient_at_that_power_factor_microvolt_per_K": {"300 K": 179, "600 K": 191, "900 K": 193}, "gap_of_these_bands_eV": 4.55}, "structure": {"cell": {"a": 5.518, "b": 7.471, "c": 8.914, "beta": 90.38}, "sites": [["Ba", "2a", 0.2339, 0, 0.4372], ["W", "2a", 0.2797, 0.5201, 0.2638], ["W", "2a", 0.2777, 0.6985, 0.8243], ["Te", "2a", 0.1231, 0.2588, 0.9134], ["O", "2a", 0.0117, 0.144, 0.7037], ["O", "2a", 0.0399, 0.4813, 0.8289], ["O", "2a", 0.0494, 0.3413, 0.1254], ["O", "2a", 0.2074, 0.6779, 0.0564], ["O", "2a", 0.2123, 0.7195, 0.6314], ["O", "2a", 0.2692, 0.3719, 0.416], ["O", "2a", 0.4668, 0.9047, 0.8562], ["O", "2a", 0.4826, 0.0463, 0.1712], ["O", "2a", 0.478, 0.6844, 0.3334]], "relaxed_in": "r²SCAN", "starting_structure": "a measured one from the Crystallography Open Database"}, "ground_state": {"method": "r²SCAN", "program": "dft", "energy_above_hull_meV_per_atom": 8, "magnetic_order": "none"}, "notes_on_the_results": {"notes": ["The holes are so heavy that they may hop rather than move in bands, which the calculation assumes.", "The bands are r²SCAN's, corrected by a fit to HSE06's own levels at 48 k-points. Near the edges the fit misses a point that is left out of it by about 10 meV, on average.", "The bands have a gap of 4.55 eV, against a gap of 3.62 eV in r²SCAN with spin–orbit coupling.", "Within 0.3 eV of their top, the valence bands have maxima at a point near k = (0.32, 0, 0.02) (2 valleys) and at the zone-boundary point k = (0, 0, 0.5) (one valley, 0.24 eV lower). Here k is in the reciprocal axes of the conventional cell. Near the valence band's top the fit misses one of HSE06's own levels by 39 meV, so a valley there may be only the fit's, and the holes' masses and coefficients may be well off. Valleys with a barrier of under 15 meV between them count as one.", "The highest power factor is sought among the dopings of 10¹⁷ to 10²¹ per cm³ that give the coefficient the carriers' own sign, and leave the Fermi level within 0.5 eV of the gap. At 900 K it is still rising at one of those limits.", "The remaining notes are on the crystal's structure and ground state.", "The crystal lies 8 meV per atom above another structure of this formula, in space group Pnma."]}, "run_times": {"this_property": ["r²SCAN+SOC single point with band energies, 8 runs (26 atoms, 24 k-points): from 25 s (bands at 6 k-points) to 72 s (bands at 49 k-points) on 16 vCPUs (AMD EPYC), summing to 7.0 min.", "Gaussian-process model of a hybrid's correction to the bands, 4 runs: 2 to 4 s each on 4 vCPUs (AMD EPYC), summing to 12 s.", "HSE06+SOC single point with band energies, 6 runs (26 atoms, 12 k-points, light settings): from 87 s (bands at 6 k-points) to 2.6 min (bands at 9 k-points) on 32 vCPUs (AMD EPYC), summing to 13 min.", "BoltzTraP2, band interpolation and Boltzmann transport (26 atoms, 46 bands, 203 irreducible k-points): 9 s on 4 vCPUs (AMD EPYC).", "BoltzTraP2, band interpolation and search for valleys (26 atoms, 46 bands, 203 irreducible k-points): 3 s on 4 vCPUs (AMD EPYC).", "Together these used 8.7 vCPU-hours."]}}